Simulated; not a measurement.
{"formula": "CdTe", "space_group": "P6_3mc", "property": "point defect", "of": {"defect": "interstitial Te"}, "method": {"name": "HSE06 supercell at one k-point, with the atoms held where r²SCAN+rVV10 left them after a search in PBEsol, and corrected for its size", "program": "VASP 6.6.1, with our DFT code for the band gap and the permittivities, and pydefect 0.10.1 for the correction", "known_error": "This sort of defect wasn't checked systematically, but donors' levels deeper than 0.1 eV were 0.3 eV from measured ones on average, and anion vacancies' 0.5 eV."}, "notes": ["Charges from +2 to −2 were calculated, in a supercell of 48 atoms whose images lie 11.9 Å apart. There, at one mean-value k-point, away from Γ, VASP relaxed 19 defect structures with PBEsol, and then, with r²SCAN+rVV10, the best at each charge that the defect held. A relaxation stops, often at its first step in the second functional, once it is predicted to gain under 4 meV more in the first or 8 meV in the second, and that gain is counted. One that runs out of steps may have up to 50 meV left. The size correction (after Kumagai and Oba) uses a static permittivity of 10.0 to 10.4 by axis.", "Each charge's spin was chosen in PBEsol, at a k-point that splits degenerate levels, so a higher one may be the true one. Only the nearest neighbours are listed, so longer bonds may be left out.", "The remaining notes are on the crystal's structure and ground state.", "The gap in r²SCAN+rVV10 is typically 20 to 30% too narrow, by our tests.", "With spin–orbit coupling a gap in r²SCAN+rVV10 is usually too narrow, so it needn't be nearer the real one than the gap without."], "caution": "Some of these results are doubtful; see the notes after them.", "values": {"host_band_gap_eV": 1.61, "stable_charges": [2, 1, 0], "transition_levels": [{"charges": "+2/+1", "above_valence_band_eV": 0.06, "below_conduction_band_eV": 1.55}, {"charges": "+1/0", "above_valence_band_eV": 0.39, "below_conduction_band_eV": 1.22}]}, "structure": {"cell": {"a": 4.605, "c": 7.55}, "sites": [["Cd", "2b", "1/3", "2/3", 0], ["Te", "2b", "1/3", "2/3", 0.3742]], "relaxed_in": "r²SCAN+rVV10", "starting_structure": "a calculated one from the Materials Project"}, "ground_state": {"method": "r²SCAN+rVV10", "program": "our DFT code", "energy_above_hull_meV_per_atom": 0, "magnetic_order": "none"}, "notes_on_the_results": {"notes": ["VASP then ran HSE06 on four of the defect's structures and on the perfect cell, with the atoms held. Those are the states that were stable in r²SCAN or might become so, and the hybrid hasn't tested any other charge. The valence-band top is the perfect cell's highest level, moved by r²SCAN's step from its k-point to the true top, and the gap of 1.6 eV is HSE06's by our DFT code. These values leave out spin–orbit coupling, which narrows the ground state's gap by 0.26 eV.", "As the Fermi level rises through the gap, the defect's charge goes from +2 to +1, then 0. (+2/+1) lies 0.06 eV above the valence-band top and 1.55 eV below the conduction-band bottom. (+1/0) lies 0.39 eV above the valence-band top and 1.22 eV below the conduction-band bottom. No negative state was found to be stable in the gap (though the crossing (0/−2) lies only 0.38 eV inside the conduction band).", "Counting from the valence-band top, the study from r²SCAN+rVV10's energies, in the same gap, has (+1/0) at 0.37 eV.", "At a charge of 0, it has 2 Cd at 2.76 to 2.91 Å and 1 Te at 2.79 Å, and one Te atom has moved 1.5 Å away from it. At a charge of +1, with one unpaired electron and 69% of the atoms' spin on two Te, it has 1 Te at 2.74 Å and 3 Cd at 2.82 to 3.16 Å, and one Te atom has moved 1.5 Å away from it. At a charge of +2, it has 2 Te at 2.77 to 2.90 Å and 2 Cd at 2.91 to 3.28 Å, and one Te atom has moved 1.1 Å away from it.", "That near the valence-band top, and at so high a charge, (+2/+1) may not lie in the gap at all, given the error of the correction for the cell's size.", "Another form of this crystal is 3 meV per atom lower, so this one may be unstable to a distortion that this supercell can't hold."]}, "run_times": {"this_property": ["Our DFT code, r²SCAN single point, 2 runs (4 atoms): 6 s (75 k-points) and 7 s (320 k-points) on 4 vCPUs (AMD EPYC).", "Our DFT code, r²SCAN single point with band energies, 3 runs (4 atoms): from 6 s (75 k-points, bands at 3 k-points) to 10 s (75 k-points, bands at 60 k-points) on 4 vCPUs, summing to 22 s.", "Our DFT code, HSE06 single point (4 atoms, 144 k-points): 20 s on 16 vCPUs (AMD EPYC).", "Our DFT code, r²SCAN DFPT Γ-point phonons, permittivity and Born charges with their ground state (4 atoms, 196 k-points, 600-point k-mesh for the density and further k-points of its own for the field's response): 91 s on 4 vCPUs (AMD EPYC).", "pydefect, finite-size charge corrections, 20 runs: 2 to 3 s each on 4 vCPUs, summing to 47 s.", "Its runs, timed or not, include those on the perfect crystal, and the semilocal search for the defect's structures."]}}